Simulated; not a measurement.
{"formula": "TiGeO4", "space_group": "P2_1/c", "property": "point defect", "of": {"defect": "Nb on Ti's site"}, "method": {"name": "r²SCAN supercell at one k-point, searched from several starting structures in PBEsol, relaxed in VASP, given its energies by single points in our DFT code, corrected for its size, and set against HSE06's band edges", "program": "VASP 6.6.1 for the supercells' structures, with our DFT code for their energies, our DFT code for the band edges and the permittivity, and pydefect 0.10.1 for the correction", "known_error": "Twenty donors' levels were 0.15 eV from measured ones on average, but the seven deeper than 0.1 eV were 0.4 off and the worst 1.4; formation energies were 0.5 eV off for Schottky and Frenkel pairs, nearly all in halides, and a like calculation of neutral oxygen vacancies was 0.8 eV off. All those tests but the oxygen vacancies' had VASP's energies for the supercells, and not our DFT code's. The cells weren't relaxed again in our DFT code, which would usually change the energies only slightly. A capture's relaxation and emission peak are more sensitive to that."}, "notes": ["Charges from +1 to −1 were calculated, in a supercell of 96 atoms whose images lie 10.7 Å apart. There, at one mean-value k-point, away from Γ, VASP relaxed twelve defect structures with PBEsol, and then, with r²SCAN, the best at each charge that the defect held. A relaxation stops, often at its first step in the second functional, once it is predicted to gain under 4 meV more in the first or 8 meV in the second, and that gain is counted. One that runs out of steps may have up to 50 meV left. The size correction (after Kumagai and Oba) uses a static permittivity of 33 to 188 by axis.", "The remaining notes are on the crystal's structure and ground state.", "The gap in r²SCAN is typically 20 to 30% too narrow, by our tests."], "caution": "Some of these results are doubtful; see the notes after them.", "structure": {"cell": {"a": 5.373, "b": 4.492, "c": 5.347, "beta": 113.47}, "sites": [["Ti", "2a", 0, 0, 0], ["Ge", "2d", 0.5, 0, 0.5], ["O", "4e", 0.1603, 0.1864, 0.3554], ["O", "4e", 0.3534, 0.7023, 0.6571]], "relaxed_in": "r²SCAN", "starting_structure": "a calculated one from the Alexandria database"}, "values": {"host_band_gap_eV": 3.22, "stable_charges": [1, 0], "further_charges_may_be_stable": true, "transition_levels": [{"charges": "+1/0", "above_valence_band_eV": 2.88, "below_conduction_band_eV": 0.35, "kind": "electron localised at the defect"}], "formation_energy_with_fermi_level_at_valence_band_top_eV": {"+1": -2.35, "0": 0.53, "-1": 4.69}, "formation_energy_with_fermi_level_in_mid_gap_eV": -0.74, "growth_for_these_energies": {"favours_the_defect": "most", "chemical_potentials_from_elements_at_0_K_eV": {"Nb": -3.29, "Ti": -4.53}, "in_equilibrium_with": ["the phases into which the crystal would decompose, in its place", "elemental Ge", "solid GeO₂ from the Materials Project", "solid TiO₂ from the Materials Project", "solid Nb₂O₅ from the Materials Project"]}, "unpaired_electrons": {"+1": 0, "0": 1}, "capture_of_a_carrier": {"charge_before": 0, "captures": "hole", "zero_phonon_line_eV": 2.88, "relaxation_energy_eV": 0.66, "mean_phonon_energy_meV": 86, "huang_rhys_factor": null, "classical_barrier_to_nonradiative_capture_eV": 1.86, "emission_peak_if_radiative_eV": 2.22, "emission_width_at_300_K_eV": 0.58}}, "ground_state": {"method": "r²SCAN", "program": "our DFT code", "energy_above_hull_meV_per_atom": 46, "magnetic_order": "none"}, "notes_on_the_results": {"notes": ["Aligned by the mean electrostatic potential, HSE06's valence-band top lies 0.76 eV below r²SCAN's, and its conduction-band bottom 0.53 eV above r²SCAN's, whose gap is 1.93 eV with the supercell's settings. Unless it is said below, a deep level stays put while those edges move, so its depth changes by that edge's shift.", "The formation energies and levels are from single points in our DFT code with r²SCAN, at the same k-point, on the structures that VASP relaxed: the perfect cell's and the defect's at charges of +1, 0 and −1, and also as the trapped electron distorts it. The elements' energies are our DFT code's too, as the chemical potentials are. The structures, the spins, the orbitals that decide which states count and the relaxation that follows a capture are VASP's. So are r²SCAN's own gap and band edges above.", "At the level (+1/0) the electron is localised on a single Nb (one with 6 O neighbours). Its energy is taken from the orbital that it fills, in the distorted cell with that orbital empty, since r²SCAN would spread it out, and moves with the conduction-band bottom from r²SCAN to HSE06. It isn't known whether the defect can turn negative, since no starting structure put a second electron into the first one's distortion.", "At a charge of +1, it has 6 O at 1.92 to 2.09 Å, where Ti had 6 O at 1.94 to 1.97 Å. At a charge of 0 the defect has the localised electron. 78% of its orbital is on one Nb. The Nb's 6 bonds to O, of 1.92 to 2.09 Å, change by between −0.05 and +0.11 Å.", "These energies put the crystal 46 meV per atom above its competing phases of other formulas, so it is taken as level with them, which narrows the chemical potentials' range or fixes them.", "At a charge of 0 the defect can capture a hole from the valence-band top, which frees 2.88 eV. The atoms then move, by 2.6 amu^½ Å in mass-weighted distance, and give 0.66 eV to phonons, so the emission peaks at 2.22 eV. Of that relaxation, 0.33 eV is the correction for the cell's size, mostly for the ions' polarisation beyond it. The motion and its forces are only those within the cell. By the forces that set off that motion, the phonons' mean energy is 86 meV, and so the Huang–Rhys factor is 7.7. That makes the band 0.56 eV wide at half its height in the cold, and 0.58 eV at 300 K. The two states' parabolas cross 1.9 eV up, which is the classical barrier to capture without light. Any error in HSE06's gap passes into these energies. Stiff modes rule the phonons' mean energy, and far softer ones the atoms' motion, so that Huang–Rhys factor can't be trusted. This isn't the light of a transition within Nb's own d or f shells, which wasn't calculated. In our tests in GaN, this method's emission peaks were 0.15 to 0.9 eV too low.", "Where Nb has a partly filled d or f shell, its levels are less sure, since r²SCAN misplaces such a shell. At a charge of −1 the extra electrons spread widely from each of the search's usual starting structures that settled in PBEsol, whose conduction band lies too low. So four distorted starting structures were relaxed again at a k-point where that band lies 0.07 eV higher. None gave a settled structure with those electrons localised in the gap. A DX centre isn't ruled out.", "O₂ is taken as no richer than at 1000 K and 1 bar, and all else is at 0 K. With the Fermi level less than 2.35 eV above the valence-band top its energy is below zero, so it would form until it had pushed the Fermi level back.", "At a charge of −1, where it isn't stable, the last carriers may be the band's own, which only so small a cell holds near the defect. Only the nearest neighbours are listed, so longer bonds may be left out. In such a compound of Ti, HSE06's gap may be too wide as well as too narrow, and the levels' depths err with it. The edges' error also passes into the formation energies of charged states, and of those with a shallow or localised carrier."]}, "run_times": {"this_property": ["Our DFT code, r²SCAN single point (12 atoms, 72 k-points): 7 s on 4 vCPUs (Intel Xeon).", "Our DFT code, HSE06 single point with band energies (12 atoms, 90 k-points, bands at 1 k-point): 43 s on 16 vCPUs (Intel Xeon).", "Our DFT code, r²SCAN single point with band energies (12 atoms, 160 k-points, bands at 4 k-points): 13 s on 4 vCPUs (Intel Xeon).", "Our DFT code, r²SCAN DFPT Γ-point phonons, permittivity and Born charges with their ground state (12 atoms, 120 k-points, further k-points of its own for the field's response): 38 s on 16 vCPUs (AMD EPYC).", "Our DFT code, r²SCAN DFPT Γ-point phonons with their ground state (12 atoms, 480 k-points): 62 s on 16 vCPUs (AMD EPYC).", "pydefect, finite-size charge corrections, 22 runs: 2 to 5 s each on 4 vCPUs, summing to 63 s.", "Our DFT code, r²SCAN single point, 5 runs (96 atoms, 1 k-point): from 70 s to 3.1 min (both of those: charged cell) on 4 vCPUs (Intel Xeon), summing to 10 min.", "Our DFT code, r²SCAN single point with band energies (12 atoms, 160 k-points, bands at 18 k-points): 21 s on 4 vCPUs (Intel Xeon).", "Its runs, timed or not, include those on the perfect crystal, and any on an element, but not those behind its hull of competing phases."]}}